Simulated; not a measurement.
{"formula": "WMo4Al", "space_group": "C2/m", "property": "Bader charges", "method": {"name": "r²SCAN, with Bader's analysis of the density", "program": "our DFT code", "known_error": "In our tests on over 100 crystals, our DFT code's and VASP's mean charges of an element differed by 0.01 e in the median, and by about 0.3 e at most, in perchlorates, where our DFT code's match a calculation with all the electrons."}, "notes": ["A Bader charge is not an oxidation state: in a salt it's usually smaller, and in an alloy it also counts how the atoms share the space.", "Our own script averages the atoms' charges, and gives any maximum of the density on a bond between two like atoms of a non-metal or metalloid to those atoms.", "Electrons between the atoms, as in an electride, count as an atom's unless the density has a maximum there.", "The values leave out spin–orbit coupling."], "values": {"mean_charges_e": {"W": -0.15, "Mo": -0.19, "Al": 0.9}, "mean_basin_volumes_Å3": {"W": 17.1, "Mo": 16.5, "Al": 10.1}}, "structure": {"cell": {"a": 9.894, "b": 3.146, "c": 6.313, "beta": 108.77}, "sites": [["W", "2a", 0, 0, 0], ["Mo", "4i", 0.3256, 0, 0.6667], ["Mo", "4i", 0.3317, 0, 0.1617], ["Al", "2c", 0, 0, 0.5]], "relaxed_in": "r²SCAN", "starting_structure": "a calculated one from the Alexandria database"}, "ground_state": {"method": "r²SCAN", "program": "our DFT code", "energy_above_hull_meV_per_atom": 90, "magnetic_order": "none"}, "run_times": {"this_property": ["Our DFT code, r²SCAN single point with Bader charges (6 atoms, 972 k-points): 68 s on 4 vCPUs (Intel Xeon)."]}}